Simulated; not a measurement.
{"formula": "Sr2NbMoO6", "space_group": "P2_1/c", "property": "effective masses", "method": {"name": "r²SCAN+U without spin–orbit coupling or phonons, as the bare bands' conductivity masses, averaged over each edge's carriers at 300 K", "program": "The DFT code and BoltzTraP2 26.3.1", "known_error": "We have no test on magnets, whose masses depend strongly on the functional and the U."}, "notes": ["A carrier's mass is the harmonic mean over directions.", "The distance to the next band is the least at one k-point, among the states within 0.1 eV of the edge.", "The moments are held in their order, which a real crystal may have lost at 300 K. Another order, even of nearly the same energy, can halve or double a heavy mass.", "Values are capped at 50 mₑ. A heavier mass is only rough, and the interpolation's noise can make it far too light.", "These masses can depend strongly on the U, and with the same U two codes differed by a quarter in one of our tests. Real carriers in such a crystal may hop as small polarons, which are left out.", "Coordinates of k are in the reciprocal axes of the conventional cell.", "The remaining notes are on the crystal's structure and ground state.", "The gap in r²SCAN+U may be too narrow, but a U on Mo or W can also open a gap in a crystal that is really a metal.", "r²SCAN+U can choose the wrong magnetic order, or give one to a crystal that really has none."], "caution": "The crystal's structure or ground state is in some doubt; see the notes after the results.", "structure": {"cell": {"a": 5.701, "b": 5.706, "c": 9.868, "beta": 125.21}, "sites": [["Sr", "4e", 0.2468, 0.0238, 0.7503], ["Nb", "2a", 0, 0, 0], ["Mo", "2d", 0.5, 0, 0.5], ["O", "4e", 0.1796, 0.2255, 0.469], ["O", "4e", 0.244, 0.7117, 0.4704], ["O", "4e", 0.3009, 0.0109, 0.2428]], "relaxed_in": "r²SCAN+U (U = 2.7 eV on Mo)", "starting_structure": "a calculated one from the Alexandria database"}, "values": {"electron_mass_mₑ": 0.81, "electron_masses_by_direction_mₑ": {"along b": 0.51, "along a": 0.57, "normal to the ab plane": "over 50"}, "electron_density_of_states_mass_mₑ": 1.8, "effective_density_of_conduction_states_at_300_K_per_cm3": 6.2e+19, "conduction_bottom_at": "Γ", "distance_to_the_next_conduction_band_of_its_spin_eV": 0.51, "hole_mass_mₑ": 2.3, "hole_masses_by_direction_mₑ": {"along b": 1.5, "along a": 1.6, "normal to the ab plane": "over 50"}, "hole_density_of_states_mass_mₑ": 3.9, "effective_density_of_valence_states_at_300_K_per_cm3": 2e+20, "valence_top_at": "zone-boundary point k = (0.5, 0.5, 0)", "distance_to_the_next_valence_band_of_its_spin_eV": 0.3}, "ground_state": {"method": "r²SCAN+U", "program": "dft", "energy_above_hull_meV_per_atom": 0, "magnetic_order": "antiferromagnetic"}, "notes_on_the_results": {"notes": ["Electrons, whose edge lies at Γ: 0.51 mₑ along b, 0.57 along a and 490 normal to the ab plane, with a harmonic mean of 0.81. Their density-of-states mass, with all bands and valleys, is 1.83 mₑ. At the edge's own wavevector, the next band of its spin lies 0.59 eV higher. Among the states within 0.1 eV of the edge, that vertical distance falls to about 0.51 eV.", "Holes, whose edge lies at the zone-boundary point k = (0.5, 0.5, 0): 1.52 mₑ along b, 1.56 along a and 1300 normal to the ab plane, with a harmonic mean of 2.31. Their density-of-states mass, with all bands and valleys, is 3.94 mₑ. At the edge's own wavevector, the next band of its spin lies 0.43 eV lower. Among the states within 0.1 eV of the edge, that vertical distance falls to about 0.30 eV.", "The remaining notes are on the crystal's structure and ground state.", "The lowest calculated mixture of competing phases rests on the fitted energy of Mo, with which that metal's compounds are usually off by 0.1 eV for each of its atoms, and seldom by over 0.3. Alloys and other metal-rich compounds of Mo are left out in r²SCAN+U, and one of them might lower the mixture."]}, "run_times": {"this_property": ["r²SCAN+U single point with band energies, 5 runs (20 atoms, 150 k-points, spin-polarised): from 38 s (bands at 101 k-points) to 65 s (bands at 320 k-points) on 16 vCPUs (AMD EPYC), summing to 4.4 min.", "BoltzTraP2, band interpolation and Boltzmann transport (20 atoms, 8 bands, 628 irreducible k-points): 8 s on 4 vCPUs (Intel Xeon).", "Together these used 71 vCPU-minutes."]}}